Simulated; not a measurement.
{"formula": "C8H9NO2", "space_group": "P2_1/c", "property": "band gap", "method": {"name": "HSE06, without phonons or spin–orbit coupling, but for the values that name the coupling", "program": "dft", "known_error": ""}, "notes": ["Coordinates of k are in the reciprocal axes of the conventional cell."], "structure": {"cell": {"a": 13.095, "b": 3.741, "c": 13.995, "beta": 92.03}, "sites": [["C", "4e", 0.0936, 0.1756, 0.3287], ["C", "4e", 0.1955, 0.1832, 0.8455], ["C", "4e", 0.226, 0.024, 0.9331], ["C", "4e", 0.2663, 0.2063, 0.7731], ["C", "4e", 0.3254, 0.6038, 0.4493], ["C", "4e", 0.3546, 0.734, 0.0441], ["C", "4e", 0.3647, 0.0787, 0.7879], ["C", "4e", 0.3934, 0.5733, 0.3757], ["H", "4e", 0.0759, 0.0374, 0.2617], ["H", "4e", 0.0929, 0.0981, 0.9815], ["H", "4e", 0.1132, 0.6601, 0.0869], ["H", "4e", 0.2418, 0.1711, 0.2058], ["H", "4e", 0.301, 0.5247, 0.0635], ["H", "4e", 0.3539, 0.568, 0.6016], ["H", "4e", 0.4196, 0.0958, 0.7319], ["H", "4e", 0.4311, 0.6191, 0.0431], ["H", "4e", 0.4704, 0.6747, 0.3875], ["O", "4e", 0.0678, 0.5666, 0.135], ["O", "4e", 0.16, 0.5035, 0.5053], ["N", "4e", 0.0256, 0.2158, 0.3918]], "relaxed_in": "r²SCAN+rVV10", "starting_structure": "a measured one from the Crystallography Open Database"}, "values": {"band_gap_eV": 3.83, "gap_type": "indirect", "valence_top_at": "zone-boundary point k = (0.5, 0, 0)", "conduction_bottom_at": "zone-boundary point k = (0.5, 0.5, 0)", "least_direct_gap_eV": 3.89, "least_direct_gap_at": "Γ", "band_gap_with_spin_orbit_eV": 3.83}, "ground_state": {"method": "r²SCAN+rVV10", "program": "dft", "energy_above_hull_meV_per_atom": 250, "band_gap_eV": 3.03, "magnetic_order": "none"}, "notes_on_the_results": {"notes": ["Spin–orbit coupling doesn't change the gap in r²SCAN on this structure, and so is taken not to change HSE06's.", "The remaining notes are on the crystal's structure and ground state.", "Its volume ends 9% smaller than in the measured structure from which it began. The calculation leaves out thermal and zero-point expansion.", "Another structure of this formula, one from the Materials Project in space group P2_1/c too, made of separate C₈H₉O₂N molecules whose atoms are bonded differently, lies 101 meV per atom below the crystal."]}, "run_times": {"this_property": ["HSE06 single point with band energies (80 atoms, 10 k-points, bands at 7 k-points): 36 s on 32 vCPUs (Intel Xeon).", "r²SCAN single point, 2 runs (80 atoms): 8 s (60 k-points) and 15 s (18 k-points) on 16 vCPUs.", "r²SCAN single point with band energies, 3 runs (80 atoms, 18 k-points): from 7 s (bands at 15 k-points) to 30 s (bands at 37 k-points) on 16 vCPUs, summing to 48 s.", "r²SCAN+SOC single point with band energies (80 atoms, 18 k-points, with a search for the band edges over many further k-points): 31 s on 16 vCPUs (Intel Xeon).", "Together these used 46 vCPU-minutes.", "Of these, the runs added for a study of the band edges with spin–orbit coupling (methods run: r²SCAN, r²SCAN+SOC) used 27 vCPU-minutes.", "A calculation may also rest on runs that weren't added for it."]}}